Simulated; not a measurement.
{"formula": "Li3SmDy2Se6", "space_group": "C2/m", "property": "orbital make-up of the electronic states", "method": {"name": "r²SCAN, with Löwdin's projections of the states", "program": "our DFT code", "known_error": "In our tests on 61 crystals, our DFT code and VASP agreed within 0.05 eV on a centre and 1 point on a share nine times in ten, but another choice of orbitals often changes a share by 10 to 60% of itself, and typically moves a centre by 0.1 eV, or by 0.3 for an early metal's d and 0.7 for a metal's p."}, "notes": ["Our DFT code projects the states on free atoms' orbitals, made orthogonal by Löwdin's method, and our own script averages over energy, so counts and shares are approximate.", "A shell's centre is the mean energy of the middle 80% of its filled states, over all its element's atoms, and its marks are the means around their 10% and 90% points. Its count includes its share of the bonds, so a formally empty shell has one too.", "Energies are from the valence-band top, and states are counted down to −17 eV. A shell may have gaps between its marks, so its centre is a mean and needn't be a level. Weight in a distant band can pull a mark far out, and the centre too.", "The shares of the highest filled and the lowest empty state are means over any states that are degenerate with them. Those within 0.3 eV can differ, since a flatter band nearby can outweigh that state.", "The rest of the states lies in shells that aren't named, such as most elements' outer s, or in no orbital, as between the atoms. Most metals' empty p shells aren't projected on, so their neighbours' counts and shares take in part of that weight.", "The d shells of Sm and Dy are wide enough to take in part of the neighbours' states, so their weight in the filled states can be too high.", "These states are calculated without spin–orbit coupling, which would split Se 4p.", "The remaining notes are on the crystal's structure and ground state.", "Sm and Dy are calculated as trivalent, with their 4f electrons held in the core, so those moments and levels are left out. Their PAW files are pslibrary's, regenerated with an added f projector that was set by agreement with VASP.", "Sm's empty 4f level may really lie below the conduction band, and narrow the gap.", "The gap in r²SCAN is typically 20 to 30% too narrow, by our tests."], "values": {"filled_shells": {"Sm 5d": {"electrons_per_atom": 1.9, "centre_eV": null, "lower_mark_eV": null, "upper_mark_eV": -1.2}, "Dy 5d": {"electrons_per_atom": 1.8, "centre_eV": null, "lower_mark_eV": null, "upper_mark_eV": -1.2}, "Se 4p": {"electrons_per_atom": 4.9, "centre_eV": -1.85, "lower_mark_eV": -3.2, "upper_mark_eV": -0.7}}, "shares_within_0.3_eV_of_the_valence_band_top_percent": {"Se 4p": 96, "Dy 5d": 1, "Sm 5d": 1, "the rest": 2}, "shares_within_0.3_eV_of_the_conduction_band_bottom_percent": {"Dy 5d": 51, "Sm 5d": 32, "Se 4p": 10, "the rest": 8}, "shares_of_the_highest_filled_state_percent": {"Se 4p": 97, "the rest": 3}, "shares_of_the_lowest_empty_state_percent": {"Dy 5d": 52, "Sm 5d": 32, "Se 4p": 8, "the rest": 8}}, "structure": {"cell": {"a": 7.072, "b": 12.252, "c": 6.913, "beta": 109.92}, "sites": [["Li", "2a", 0, 0, 0], ["Li", "4g", 0, 0.332, 0], ["Sm", "2d", 0, 0.5, 0.5], ["Dy", "4h", 0, 0.1666, 0.5], ["Se", "4i", 0.2457, 0, 0.7533], ["Se", "8j", 0.2466, 0.1694, 0.2477]], "relaxed_in": "r²SCAN", "starting_structure": "a calculated one from the Alexandria database"}, "ground_state": {"method": "r²SCAN", "program": "our DFT code", "energy_above_hull_meV_per_atom": 1, "magnetic_order_without_4f_moments": "none"}, "notes_on_the_results": {"notes": ["Part of Sm 5d lies far down, among the s bands, which pull its lower mark down to −10.4 eV, and can pull its centre too, which comes out at −2.87 eV, so neither is given as a value.", "Part of Dy 5d lies far down, among the s bands, which pull its lower mark down to −10.9 eV, and can pull its centre too, which comes out at −2.96 eV, so neither is given as a value."]}, "run_times": {"this_property": ["Our DFT code, r²SCAN single point with density of states (12 atoms, 100 k-points, 900-point k-mesh for the density of states): 18 s on 16 vCPUs (AMD EPYC)."]}}